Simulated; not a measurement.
{"formula": "MnSi2O5", "space_group": "C2/c", "property": "orbital make-up of the electronic states", "method": {"name": "r²SCAN+U (U = 1.7 eV on Mn), with Löwdin's projections of the states", "program": "our DFT code", "known_error": "In our tests on eleven compounds of Cr to Ni, VASP's U, which acts on other orbitals than our DFT code's, gave the d states 1 to 9 points more of the valence edge, in one made the lowest empty state another band's, and moved the d states' centre up by up to 0.4 eV and the anion's p down by up to 0.6 in the five where those were compared, while another choice of orbitals often changes a share by 10 to 60% of itself."}, "notes": ["Our DFT code projects the states on free atoms' orbitals, made orthogonal by Löwdin's method, and our own script averages over energy, so counts and shares are approximate.", "A shell's centre is the mean energy of the middle 80% of its filled states, over all its element's atoms, and its marks are the means around their 10% and 90% points. Its count includes its share of the bonds, so a formally empty shell has one too.", "What a shell has below the lowest energy that is counted, as in the 2s bands of N, O and F, is left out, so its count can be short.", "Energies are from the valence-band top, and states are counted down to −12 eV. A shell may have gaps between its marks, so its centre is a mean and needn't be a level. Weight in a distant band can pull a mark far out, and the centre too.", "The U lowers the filled states of the shell that it acts on and raises the empty ones, so these figures depend on its size.", "The shares of the highest filled and the lowest empty state are means over any states that are degenerate with them. Those within 0.3 eV can differ, since a flatter band nearby can outweigh that state.", "The remaining notes are on the crystal's structure and ground state.", "The measured crystal that matches it was made under high pressure, and may be only metastable at normal pressure.", "In our tests on oxides of divalent Mn or Ni, the gap in r²SCAN with a U was mostly too narrow, by up to 1.8 eV.", "r²SCAN+U can choose the wrong magnetic order, or give one to a crystal that really has none."], "caution": "Some of these results are doubtful; see the notes after them.", "structure": {"cell": {"a": 6.36, "b": 8.152, "c": 6.598, "beta": 114.64}, "sites": [["Mn", "4e", 0, 0.32, 0.25], ["Si", "4a", 0, 0, 0], ["Si", "4e", 0, 0.6758, 0.25], ["O", "4e", 0, 0.0649, 0.25], ["O", "8f", 0.0892, 0.2081, 0.6006], ["O", "8f", 0.1986, 0.4496, 0.9062]], "relaxed_in": "r²SCAN+U (U = 1.7 eV on Mn)", "starting_structure": "a measured one from the Crystallography Open Database"}, "values": {"filled_shells": {"Mn 3d": {"electrons_per_atom": 5.2, "centre_eV": -2.17, "lower_mark_eV": -4.4, "upper_mark_eV": -0.4}, "Si 3p": {"electrons_per_atom": 0.9, "centre_eV": -6.19, "lower_mark_eV": -8.3, "upper_mark_eV": -3.3}, "O 2p": {"electrons_per_atom": 5.2, "centre_eV": -4.01, "lower_mark_eV": -7.6, "upper_mark_eV": -1.2}}, "shares_within_0.3_eV_of_the_valence_band_top_percent": {"O 2p": 50, "Mn 3d": 45, "Si 3p": 1, "the rest": 4}, "shares_within_0.3_eV_of_the_conduction_band_bottom_percent": {"Mn 3d": 28, "O 2p": 3, "Si 3p": 1, "the rest": 67}, "shares_of_the_highest_filled_state_percent": {"O 2p": 52, "Mn 3d": 44, "Si 3p": 1, "the rest": 3}, "shares_of_the_lowest_empty_state_percent": {"Mn 3d": 19, "O 2p": 1, "the rest": 79}}, "ground_state": {"method": "r²SCAN+U", "program": "our DFT code", "energy_above_hull_meV_per_atom": 73, "magnetic_order": "antiferromagnetic"}, "notes_on_the_results": {"notes": ["The rest of the states lies in shells that aren't named, such as most elements' outer s, or in no orbital, as between the atoms. At the conduction-band bottom it is so large that the named shells are a poor description. Most metals' empty p shells aren't projected on, so their neighbours' counts and shares take in part of that weight."]}, "run_times": {"this_property": ["Our DFT code, r²SCAN+U single point with density of states (16 atoms, 180 k-points, 1,440-point k-mesh for the density of states, spin-polarised): 91 s on 16 vCPUs (AMD EPYC)."]}}